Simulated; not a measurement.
{"property": "core-level binding energies and their shifts (XPS)", "surface": "bare Al(111)", "species": "N2O (nitrous oxide), adsorbed whole. 1 of its N is bonded to 3 Al of the surface; its O is bonded to 1 Al of the surface.", "structure_from": "r²SCAN+rVV10 in our DFT code relaxed it, after a search with a learned potential. It's the lowest structure found in which the adsorbate stays whole, but the search also met a lower product of a reaction. In that functional it lies at -1.40 eV from the clean slab and the free adsorbate.", "series": ["Core levels after adsorption of oxidants on bare Al(111), changing the oxidant", "Core levels after adsorption of N2O on the close-packed faces of bare metals, changing the metal"], "slab": "The slab was cut from the bulk crystal, with 4 atomic layers. The lowest 2 are held at the bulk's places. Here its cell has 64 Al, 2 N and O in all, on 1.10 nm², which makes 0.91 of the added species per nm².", "definition": "A binding energy is the energy that takes one electron out of that atom's core shell, with the other electrons relaxed and the nuclei held, as in the main line of an X-ray photoelectron spectrum (XPS). It counts from the Fermi level. For a shift from a gas, the clean face's work function is added. A shift is this line less the other, so that a positive one is a higher binding energy. Its initial-state part is the change in the depth of the shell's Kohn–Sham level without a hole, and its final-state part is the rest, which is negative where the hole is better screened. Satellites, multiplets and vibrations are left out.", "method": "Plane-wave PAW DFT in VASP 6.6.1, in r²SCAN, RPBE and PBEsol, all on that one structure, with a cutoff of 450 eV, real-space projectors, Gaussian smearing of 0.15 eV, a Γ-centred 3×3 mesh, and the Coulomb kernel cut off across the vacuum. The PAW files are Al_GW, N_GW and O. Each energy is the difference of two self-consistent total energies, with and without the hole (ΔSCF). The hole is spherical and has no spin, and the rest of the core is frozen. The runs have no spin. The electron goes to the Fermi level. Our own classical correction, for a charge and its mirror image with the calculated dipole, takes out the repulsion of the hole's periodic images. Charges are Bader's, from critic2, and count the hole's own. They're only a rough guide to a shift, since a hole makes its atom's basin swell, and the border between two atoms of one element moves easily. So a species' gain of Bader electrons overstates what the hole draws from the slab, most of all where its atom is bonded to the surface. A bond here is a distance within about 0.4 Å of the sum of two covalent radii.", "scale": "The calculation gives only differences, so each functional is made to match one measured line of each element, which no shift depends on: O 1s at 539.9 eV in H2O gas (as given by Ozaki et al., 2016); N 1s at 405.52 eV in NH3 gas (as given by Jana and Herbert, 2023); Al 2p3/2 at 72.7 eV from the Fermi level in aluminium (as given by Preobrajenski et al., 2021).", "known_errors": "Our lab check was on faces of metals, clean and with atoms or small molecules. r²SCAN missed 19 measured shifts of the substrate's own top atoms by 0.07 eV on average, or 20% of their mean size (RPBE by 0.06 eV and PBEsol by 0.06 eV), and by 0.1 at most, and had the right sign in 15 of the 15 of 0.2 eV or more. It missed 34 binding energies by 0.20 eV on average, or 0.05% (RPBE by 0.26 eV and PBEsol by 0.27 eV), and by 0.7 at most. In a change of those from one species or surface to another it missed by 0.29 eV, or 23% of the changes' mean size. That met our own marks. It had no case like this one, with such a species on this sort of substrate, so these values' errors may be larger. On the molecules by which we chose the PAW files, r²SCAN's shifts differed on average from those of all-electron PySCF, whose whole core relaxes, by 0.03 eV for O (2%; 8 molecules; 0.05 eV in the final-state part alone), 0.04 eV for N (1%; 8 molecules; 0.02 eV in the final-state part alone) and 0.15 eV for Al (6%; 6 molecules; 0.09 eV in the final-state part alone). In tests on Al, Cu or Ru, a line moved by 0.02 eV on average and 0.07 at most with the holes twice as far apart, at the same coverage (6 holes, in PBEsol); by 0.01 eV on average and 0.02 at most with a finer k-mesh (6 holes, in PBEsol); by 0.04 eV on average and 0.14 at most with a cutoff of 600 eV and exact projectors (6 holes, in r²SCAN). At the top of a tall species the holes' distance moved one by 0.11 eV. No thicker slab of a metal was tested. No shift of a surface species from a free molecule was checked against measurements, and such a one also has the error of the face's vacuum level. The lines are for this coverage, and include the field of the species in the other cells. In three PBEsol tests outside metals, a quarter of the coverage moved a line by 0.14 to 0.37 eV, or 14 to 27% of the species' change to the vacuum level. A line also depends on its structure: bonds 0.02 Å shorter moved one molecule's Hf 4f by 0.22 eV.", "substrate": {"about": "Its own lines are of a hole in a supercell of 64 atoms of the bulk crystal, at the slab's calculated lattice. The scales' crystals have lattices of their own, so even a pure metal's line can differ a little from the one that sets its scale.", "binding_energy_eV": {"Al 2p3/2": {"r²SCAN": 72.65, "RPBE": 72.64, "PBEsol": 72.64}}, "clean_face's_work_function_eV": {"r²SCAN": 4.07, "RPBE": 3.97, "PBEsol": 4.1}, "work_function_with_the_species_in_r²SCAN_eV": 4.51}, "lines": [{"line": "O 1s", "atom": "O1", "which_is": "O in N2O, bonded to N, and to Al of the surface", "atoms_like_it_with_itself": 1, "bond_lengths_ang": {"N": [1.31], "surface Al": [1.91]}, "height_over_the_clean_face's_outermost_heavy_atom_ang": 2.3, "binding_energy_eV": {"r²SCAN": 531.09, "RPBE": 531.13, "PBEsol": 531.31}, "shifts": [{"from": "free N2O's O bonded to N", "eV": {"r²SCAN": -6.64, "RPBE": -6.55, "PBEsol": -6.42}, "initial-state_part_in_r²SCAN_eV": -1.54, "final-state_part_in_r²SCAN_eV": -5.1}], "in_r²SCAN": {"bader_charge_without_and_with_the_hole_e": [-0.79, -0.58], "species'_gain_of_bader_electrons_with_the_hole": 0.85, "correction_for_the_hole's_images_already_included_eV": 0.0}}, {"line": "N 1s", "atom": "N2", "which_is": "N in N2O, bonded to N, and to 3 Al of the surface", "atoms_like_it_with_itself": 1, "bond_lengths_ang": {"N": [1.34], "surface Al": [1.95, 1.96, 2.02]}, "height_over_the_clean_face's_outermost_heavy_atom_ang": 1.1, "binding_energy_eV": {"r²SCAN": 397.95, "RPBE": 397.94, "PBEsol": 398.16}, "shifts": [{"from": "free N2O's N bonded to N", "eV": {"r²SCAN": -6.5, "RPBE": -6.36, "PBEsol": -6.21}, "initial-state_part_in_r²SCAN_eV": -1.51, "final-state_part_in_r²SCAN_eV": -4.99}], "in_r²SCAN": {"bader_charge_without_and_with_the_hole_e": [-1.5, -1.3], "species'_gain_of_bader_electrons_with_the_hole": 0.69, "correction_for_the_hole's_images_already_included_eV": 0.0}}, {"line": "N 1s", "atom": "N3", "which_is": "N in N2O, bonded to O and N", "atoms_like_it_with_itself": 1, "bond_lengths_ang": {"O": [1.31], "N": [1.34]}, "height_over_the_clean_face's_outermost_heavy_atom_ang": 2.3, "binding_energy_eV": {"r²SCAN": 398.71, "RPBE": 398.74, "PBEsol": 398.91}, "shifts": [{"from": "free N2O's N bonded to N and O", "eV": {"r²SCAN": -9.82, "RPBE": -9.48, "PBEsol": -9.38}, "initial-state_part_in_r²SCAN_eV": -3.07, "final-state_part_in_r²SCAN_eV": -6.75}], "in_r²SCAN": {"bader_charge_without_and_with_the_hole_e": [0.22, -0.24], "species'_gain_of_bader_electrons_with_the_hole": 1.17, "correction_for_the_hole's_images_already_included_eV": 0.0}}, {"line": "Al 2p3/2", "atom": "Al4", "which_is": "surface Al bonded to 5 Al, and to O and N of the species", "atoms_like_it_with_itself": 1, "bond_lengths_ang": {"Al": [2.74, 2.75, 2.87, 2.89, 3.0], "species O": [1.91], "species N": [2.02]}, "height_over_the_clean_face's_outermost_heavy_atom_ang": 0.4, "binding_energy_eV": {"r²SCAN": 73.16, "RPBE": 73.15, "PBEsol": 73.13}, "shifts": [{"from": "the substrate's own line", "eV": {"r²SCAN": 0.51, "RPBE": 0.51, "PBEsol": 0.48}, "initial-state_part_in_r²SCAN_eV": 0.33, "final-state_part_in_r²SCAN_eV": 0.18}], "in_r²SCAN": {"bader_charge_without_and_with_the_hole_e": [1.07, 0.03], "correction_for_the_hole's_images_already_included_eV": 0.0}}, {"line": "Al 2p3/2", "atom": "Al5", "which_is": "surface Al bonded to 8 Al, and to N of the species", "atoms_like_it_with_itself": 2, "bond_lengths_ang": {"Al": "2.72 to 2.97", "species N": [1.95]}, "height_over_the_clean_face's_outermost_heavy_atom_ang": 0.1, "binding_energy_eV": {"r²SCAN": 72.99, "RPBE": 73.0, "PBEsol": 73.0}, "shifts": [{"from": "the substrate's own line", "eV": {"r²SCAN": 0.34, "RPBE": 0.35, "PBEsol": 0.35}, "initial-state_part_in_r²SCAN_eV": 0.33, "final-state_part_in_r²SCAN_eV": 0.01}], "in_r²SCAN": {"bader_charge_without_and_with_the_hole_e": [0.59, -0.64], "correction_for_the_hole's_images_already_included_eV": 0.0}}], "agreement_of_the_functionals": {"shifts_whose_sign_they_agree_on": 5, "shifts_whose_sign_they_disagree_on": 0, "their_mean_span": "0.20 eV, or 4% of the shifts' mean size"}, "clean_face's_top_atoms'_binding_energies_in_r²SCAN_eV": ["Al bonded to 9 Al, 0.0 Å deep: 72.58", "Al bonded to 12 Al, 2.3 Å deep: 72.63"], "structure": {"about": "In Å, with z along the outward normal. The atoms with lines are numbered, and the rest of the species and the slab's nearest atoms follow.", "cell_ang": [[11.281, 0.0, 0.0], [-5.641, 9.77, 0.0], [0.0, 0.0, 20.0]], "atoms": ["O1 0.00 0.00 0.00", "N2 0.05 1.74 -1.23", "N3 0.03 1.30 0.04", "Al4 0.02 -0.16 -1.91", "Al5 1.52 2.53 -2.23", "Al -1.45 2.53 -2.23", "Al 2.86 4.91 -2.25", "Al -1.39 -2.47 -2.28", "Al 1.47 -2.47 -2.27", "Al 4.28 2.45 -2.24", "Al 2.87 3.27 -4.60", "Al 0.03 3.27 -4.53", "Al 0.03 4.97 -2.33", "Al 1.43 0.83 -4.54", "Al 2.88 0.00 -2.30", "Al -2.81 0.01 -2.31", "Al 0.05 -1.57 -4.55", "Al -1.36 0.85 -4.54"]}, "run_times": ["the ground state of a slab in VASP, in PBEsol and then RPBE and then r²SCAN (67 atoms): 397 s on 16 vCPUs (Intel Xeon).", "a core hole of a slab in VASP, in PBEsol and then RPBE and then r²SCAN, 5 runs (67 atoms): 305 to 638 s each on 16 vCPUs (AMD EPYC, Intel Xeon)."]}